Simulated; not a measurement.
{"formula": "Nb3Rh3Pt2", "space_group": "Pmmm", "property": "electric field gradients and quadrupole couplings", "method": {"name": "r²SCAN", "program": "dft", "known_error": "These runs use's own PAW data, which differ from the ground state's."}, "notes": ["The gradients are for atoms at rest. Vzz is the tensor's principal value of largest size. A coupling is the size of eQVzz/h, for the isotope's tabulated quadrupole moment Q (Stone, IAEA, INDC(NDS)-0833, 2021). A site's number counts its element's sites in the structure's order.", "Spin–orbit coupling is left out, which can move the gradients at and beside Pt. In our tests it moved some heavy elements' by next to nothing, and Bi's in Bi₂Se₃ by over half.", "We haven't compared a gradient at Pt with measurement, so the known error doesn't cover it."], "values": {"sites": {"Nb1": {"Vzz_1e21_V_per_m2": 1.45, "asymmetry": 0.35, "isotope": "93Nb", "quadrupole_coupling_size_MHz": 11.3, "highest_NQR_line_MHz": 1.86}, "Nb2": {"Vzz_1e21_V_per_m2": -0.13, "asymmetry": 0.18, "isotope": "93Nb", "quadrupole_coupling_size_MHz": 1.02, "highest_NQR_line_MHz": 0.169}, "Rh1": {"Vzz_1e21_V_per_m2": 3.06, "asymmetry": 0.64}, "Rh2": {"Vzz_1e21_V_per_m2": 2.27, "asymmetry": 0.79}, "Rh3": {"Vzz_1e21_V_per_m2": -2.78, "asymmetry": 0.73}, "Pt": {"Vzz_1e21_V_per_m2": 4.78, "asymmetry": 0.63, "Vzz_axis": "along b"}}}, "structure": {"cell": {"a": 3.936, "b": 3.967, "c": 7.874}, "sites": [["Nb", "1a", 0, 0, 0], ["Nb", "2s", 0.5, 0, 0.2603], ["Rh", "1c", 0, 0, 0.5], ["Rh", "1f", 0.5, 0.5, 0], ["Rh", "1h", 0.5, 0.5, 0.5], ["Pt", "2r", 0, 0.5, 0.2538]], "relaxed_in": "r²SCAN", "starting_structure": "a calculated one from the Alexandria database"}, "ground_state": {"method": "r²SCAN", "program": "dft", "energy_above_hull_meV_per_atom": 33, "magnetic_order": "none"}, "notes_on_the_results": {"notes": ["By Löwdin's projections in the DFT code, Pt's d orbitals hold 8.82 electrons, and dxy + dx²−y² − (dxz + dyz)/2 − dz² is +0.03, with z along the axis of Vzz. These counts move charge from anions to cations, so they compare only between sites with like neighbours, and to about 0.03 electron. A positive imbalance makes Vzz more positive, but uneven p orbitals, which aren't counted, often outweigh it.", "The gradient at Pt is what is left of large parts that cancel.", "At Nb1, Nb2, Rh1, Rh2 and Rh3, a coarser mesh of k-points may change the gradient by up to a quarter, or by 0.04 × 10²¹ V/m² where it is small."]}, "run_times": {"this_property": ["r²SCAN single point with electric field gradients (8 atoms, 3,150 k-points): 81 s on 4 vCPUs (Intel Xeon).", "r²SCAN single point with electric field gradients on a coarser k-mesh as a check (8 atoms, 1,408 k-points): 2.0 min on 4 vCPUs (Intel Xeon).", "r²SCAN single point (8 atoms, 700 k-points): 30 s on 4 vCPUs (AMD EPYC).", "Together these used 16 vCPU-minutes."]}}